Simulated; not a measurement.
{"formula": "Zr2SnSiTe2", "space_group": "P-4m2", "property": "orbital make-up of the electronic states", "method": {"name": "r²SCAN, with Löwdin's projections of the states", "program": "our DFT code", "known_error": "In our tests on 61 crystals, our DFT code and VASP agreed within 0.05 eV on a centre and 1 point on a share nine times in ten, but another choice of orbitals often changes a share by 10 to 60% of itself, and typically moves a centre by 0.1 eV, or by 0.3 for an early metal's d and 0.7 for a metal's p."}, "notes": ["Our DFT code projects the states on free atoms' orbitals, made orthogonal by Löwdin's method, and our own script averages over energy, so counts and shares are approximate.", "A shell's centre is the mean energy of the middle 80% of its filled states, over all its element's atoms, and its marks are the means around their 10% and 90% points. Its count includes its share of the bonds, so a formally empty shell has one too.", "Energies are from the Fermi level, and states are counted down to −17 eV. A shell may have gaps between its marks, so its centre is a mean and needn't be a level. Weight in a distant band can pull a mark far out, and the centre too.", "Densities of states are of both spins, and are converged to about 5%, except beside narrow peaks and in dips. Those at the Fermi level are averaged over about 0.1 eV, so beside a steep edge they take in its tail.", "The rest of the states lies in shells that aren't named, such as most elements' outer s, or in no orbital, as between the atoms. Most metals' empty p shells aren't projected on, so their neighbours' counts and shares take in part of that weight.", "These states are calculated without spin–orbit coupling, which would split Sn 5p and Te 5p."], "values": {"filled_shells": {"Zr 4d": {"electrons_per_atom": 3.1, "centre_eV": -2.87, "lower_mark_eV": null, "upper_mark_eV": -0.9}, "Sn 5s": {"electrons_per_atom": 1.3, "centre_eV": -8.04, "lower_mark_eV": -10.7, "upper_mark_eV": -3.8}, "Sn 5p": {"electrons_per_atom": 2.7, "centre_eV": -3.66, "lower_mark_eV": null, "upper_mark_eV": -1.3}, "Si 3p": {"electrons_per_atom": 2.9, "centre_eV": -3.36, "lower_mark_eV": null, "upper_mark_eV": -1.3}, "Te 5s": {"electrons_per_atom": 1.7, "centre_eV": -12.16, "lower_mark_eV": -13.2, "upper_mark_eV": -9.5}, "Te 5p": {"electrons_per_atom": 4.3, "centre_eV": -3.86, "lower_mark_eV": -5.8, "upper_mark_eV": -1.7}}, "states_at_the_fermi_level_per_eV_per_atom": 0.15, "mean_states_per_eV_per_atom_in_ranges_from_the_fermi_level": {"−1.5 to 0 eV": 0.3, "−0.3 to 0 eV": 0.15, "0 to 0.3 eV": 0.3, "0 to 1.5 eV": 0.5}, "shares_at_the_fermi_level_percent": {"Zr 4d": 68, "Te 5p": 10, "Sn 5p": 6, "Si 3p": 6, "Sn 5s": 1, "Te 5s": 1, "the rest": 8}, "states_at_the_fermi_level_per_eV_per_atom_of_its_element": {"Zr 4d": 0.31, "Sn 5s": 0.011, "Sn 5p": 0.06, "Si 3p": 0.057, "Te 5s": 0.003, "Te 5p": 0.045}}, "structure": {"cell": {"a": 3.946, "c": 8.782}, "sites": [["Zr", "2g", 0, 0.5, 0.2531], ["Sn", "1a", 0, 0, 0], ["Si", "1b", 0.5, 0.5, 0], ["Te", "2g", 0, 0.5, 0.6224]], "relaxed_in": "r²SCAN", "starting_structure": "a calculated one from the Open Quantum Materials Database"}, "ground_state": {"method": "r²SCAN", "program": "our DFT code", "energy_above_hull_meV_per_atom": 55, "magnetic_order": "none"}, "notes_on_the_results": {"notes": ["Part of Zr 4d lies far down, among the s bands, which pull its lower mark down to −7.4 eV, so that isn't given as a value.", "Part of Sn 5p lies far down, among the s bands, which pull its lower mark down to −8.7 eV, so that isn't given as a value.", "Part of Si 3p lies far down, among the s bands, which pull its lower mark down to −7.8 eV, so that isn't given as a value.", "Within 1.5 eV of the Fermi level the density of states, per eV and atom and averaged over about 0.1 eV, is highest (0.90) at the upper end of that range. Within 1.5 eV of the Fermi level it is lowest (0.085) at −0.05 eV."]}, "run_times": {"this_property": ["Our DFT code, r²SCAN single point with density of states (6 atoms, 324 k-points, 2,312-point k-mesh for the density of states): 57 s on 4 vCPUs (AMD EPYC)."]}}